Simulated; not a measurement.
{"material": "Pm-3m MgAg(110) on P4₂/n Zr₃Si(110)", "family": "joints between two conductors", "design": {"substrate": "Zr3Si", "film": "MgAg", "fit": 1}, "method": "One abrupt interface between two stoichiometric slabs in vacuum, at 0 K, with the film strained to the substrate. Indices are on the axes of each space group's standard setting. Each crystal was relaxed beforehand in r²SCAN+rVV10 in VASP. The learned potential PET-MAD ranked its faces and endings, and with D3 chose the arrangement, and but for magnetic metals and some other magnets set the film's thinning and inner displacements and each slab's far face, which DFT holds as they are. r²SCAN+rVV10 in our DFT code (PAW, 480 eV, dipole correction) relaxed up to 6 Å on each side of the interface, and the same atoms of each slab alone, for up to three pairs of endings. The values are those of the pair with the highest work of separation less the cost of its two cuts, which is the potential's less what the bare slabs gain in DFT.", "check_against_measurements": {"summary": "The works were compared with published values for 30 pairs. The 6 pairs of solid elements, whose values rest on estimated surface energies, were 0.27 J/m² off (root mean square), but the 24 of a metal on a carbide, nitride or boride, mostly measured as liquid drops and then raised by 28% (the median by which the solid metals' calculated surface energies exceed their liquids' measured surface tensions), were 1.3 J/m² too high on average, and their differences hardly beat predicting none (1.15 against 1.26 J/m²). The work functions of 41 faces, nearly all of elements, were 0.31 eV off, and 0.11 eV too low on average. Works between other compounds, and the distance, are unchecked. About a fifth of the library was added after this comparison: most of its magnets, ordered alloys and semimetals, every crystal of over 24 atoms, and those with Pr, Nd or a noble gas.", "properties": {"work of separation": {"bar": "missed, with an error in a change of 1.18 J/m², against a bar of 0.45 and 1.44 for predicting no change", "least_change_taken_as_resolved": "1.45 J/m²"}, "contact potential": {"bar": "missed, with an error in a change of 0.41 eV, against a bar of 0.30 and 0.82 for predicting no change", "least_change_taken_as_resolved": "0.45 eV"}}}, "warnings": ["Only those faces of Zr₃Si that have small cells were tried, so it may have one of lower energy.", "Nothing tests how far the two crystals would react in time, or whether this interface could be grown. Other faces, endings or oxygen contents can give very different values."], "caution": "Some of these results are doubtful; see the notes after them.", "substrate": {"formula": "Zr3Si", "space_group": "P4_2/n", "lattice_lengths_A": [11.0, 11.0, 5.432], "face": "(110)", "cells_in_the_ending": 1, "outer_planes_before_relaxing": "Zr₄, Zr₄ at 0.5 Å, Zr₂ at 1.8 Å, Si₂ at 2.3 Å", "on_the_relaxed_bare_face": "each element's outermost atom lies at a depth of 0.0 Å for Zr and 2.2 Å for Si", "bare_work_function_eV": 3.78}, "film": {"formula": "MgAg", "space_group": "Pm-3m", "lattice_lengths_A": [3.286, 3.286, 3.286], "face": "(110)", "cells_in_the_ending": 1, "outer_planes_before_relaxing": "MgAg, MgAg at 2.3 Å", "on_the_relaxed_bare_face": "each element's outermost atom lies at a depth of 0.0 Å for Mg and 0.4 Å for Ag", "note": "The lattice lengths are the unstrained crystal's, and the bare levels the strained film's.", "bare_work_function_eV": 4.18}, "fit": "6 cells of MgAg(110) on 1 of Zr₃Si(110), with [1-11] along [001], in 84.5 Å² and 124 atoms; the film is strained by −3.4% and −4.5% in the plane and +2.5% along its normal", "values": {"work_of_separation_J_per_m2": 2.69, "shortest_distance_across_A": 2.85, "contact_potential_eV": 0.4}, "standard_errors": {}, "definitions": {"work_of_separation_J_per_m2": "The energy to part the interface into two relaxed slabs, with the film still strained.", "shortest_distance_across_A": "The shortest distance between an atom of the substrate and one of the film.", "contact_potential_eV": "The film's work function less the substrate's, on the bare faces that join."}, "search": ["the learned potential PET-MAD, with D3's dispersion, relaxed 30 placings of 3 pairs of endings, and has a work of separation of 2.83 J/m² for this one", "Zr₃Si ends, before relaxing and in one cell of its face, in Zr₄, Zr₄ at 0.5 Å, Zr₂ at 1.8 Å, Si₂ at 2.3 Å", "MgAg ends, before relaxing and in one cell of its face, in MgAg, MgAg at 2.3 Å"], "other_endings": ["in the same DFT with Zr₃Si ending in Zr₄, Zr₂Si₂ at 0.5 Å, Si₂ at 1.1 Å, Zr₂ at 1.6 Å, which ranks 0.38 J/m² behind: contact potential +0.75 eV and work of separation 2.36 J/m², with a bare work function of 3.43 eV for Zr₃Si and Ag–Si nearest across (its joined cell's furthest atom, of Ag, moved 1.18 Å)", "in the same DFT with Zr₃Si ending in Zr₂, Si₂ at 0.5 Å, Zr₂Si₂ at 1.1 Å, Zr₄ at 1.6 Å, which ranks 0.59 J/m² behind: contact potential +0.57 eV and work of separation 2.10 J/m², with a bare work function of 3.61 eV for Zr₃Si and Mg–Si nearest across (its joined cell's furthest atom, of Ag, moved 0.62 Å)"], "bonding": "shortest distance across 2.85 Å (Ag–Zr, the film's atom first); contacts within 1.17 times their covalent radii and 0.7 Å of both atoms' shortest: Ag–Zr 21.3 per nm² at 2.85–3.54 Å, Mg–Zr 21.3 per nm² at 2.95–3.64 Å", "structure": {"cell_A": [[5.432, 0.0, 0.0], [0.0, 15.557, 0.0], [0.0, 0.0, 40.32]], "symbols": "Zr Zr Si Si Zr Zr Si Si Zr Zr Zr Zr Zr Zr Zr Zr Si Si Zr Zr Si Si Zr Zr Zr Zr Zr Zr Zr Zr Zr Zr Zr Zr Si Si Zr Zr Si Si Zr Zr Zr Zr Zr Zr Zr Zr Si Si Zr Zr Si Si Zr Zr Zr Zr Zr Zr Zr Zr Zr Zr Mg Ag Mg Ag Mg Ag Mg Ag Mg Ag Mg Ag Mg Ag Mg Ag Mg Ag Mg Ag Mg Ag Mg Ag Mg Ag Mg Ag Mg Ag Mg Ag Mg Ag Mg Ag Mg Ag Mg Ag Mg Ag Mg Ag Mg Ag Mg Ag Mg Ag Mg Ag Mg Ag Mg Ag Mg Ag Mg Ag", "substrate_atoms": 64, "positions_from_the_learned_potential_A": [[5.36, 3.64, 7.14], [2.79, 11.42, 7.14], [4.01, 1.3, 7.43], [4.13, 9.08, 7.42], [1.31, 0.88, 7.99], [1.4, 8.66, 7.99], [1.27, 5.89, 8.03], [1.45, 13.66, 8.03], [4.05, 6.51, 8.42], [4.1, 14.29, 8.41], [2.71, 3.61, 8.55], [0.01, 11.39, 8.55], [0.07, 4.18, 10.13], [2.65, 11.96, 10.12], [4.25, 1.3, 10.19], [3.91, 9.08, 10.19], [1.59, 1.92, 10.56], [1.14, 9.69, 10.56], [1.5, 6.95, 10.59], [1.22, 14.73, 10.59], [4.27, 6.51, 11.21], [3.88, 14.29, 11.21], [2.89, 4.09, 11.74], [5.26, 11.86, 11.74], [2.77, 0.81, 12.91], [5.38, 8.59, 12.91], [0.18, 2.41, 12.99], [2.54, 10.19, 12.99], [2.54, 13.15, 13.4], [0.18, 5.37, 13.4], [5.38, 14.74, 13.48], [2.77, 6.97, 13.48], [5.25, 11.47, 14.68], [2.9, 3.69, 14.68], [3.87, 9.05, 15.16], [4.28, 1.27, 15.16], [1.21, 8.64, 15.8], [1.51, 0.86, 15.8], [1.15, 13.63, 15.82], [1.56, 5.85, 15.82], [3.92, 14.27, 16.23], [4.23, 6.49, 16.23], [2.66, 11.38, 16.27], [0.06, 3.6, 16.28], [0.05, 11.95, 17.92], [2.66, 4.18, 17.93], [4.19, 9.08, 17.98], [3.96, 1.3, 17.97], [1.53, 9.69, 18.4], [1.17, 1.91, 18.38], [1.52, 14.69, 18.37], [1.2, 6.92, 18.37], [4.28, 14.29, 18.99], [3.88, 6.52, 18.97], [2.87, 11.85, 19.49], [5.28, 4.08, 19.46], [2.69, 8.49, 20.78], [5.41, 0.74, 20.75], [5.4, 10.25, 20.72], [2.66, 2.46, 20.71], [2.43, 5.37, 20.95], [0.37, 13.15, 20.96], [5.39, 7.24, 21.12], [2.76, 15.0, 21.17], [4.58, 6.42, 33.18], [1.87, 6.42, 32.83], [0.96, 5.13, 30.56], [0.06, 7.72, 30.69], [4.59, 6.42, 28.26], [1.87, 6.42, 28.26], [0.89, 5.1, 25.89], [0.07, 7.71, 25.84], [4.41, 6.18, 23.67], [1.69, 6.45, 23.55], [0.96, 9.02, 33.18], [3.68, 9.02, 32.83], [2.78, 7.72, 30.56], [1.87, 10.31, 30.69], [0.96, 9.01, 28.26], [3.68, 9.01, 28.26], [2.78, 7.75, 25.88], [1.91, 10.38, 25.79], [1.13, 9.08, 23.49], [3.89, 8.99, 23.43], [4.58, 14.2, 33.18], [1.87, 14.2, 32.83], [0.96, 12.9, 30.56], [0.06, 15.5, 30.69], [4.59, 14.2, 28.26], [1.87, 14.2, 28.26], [0.89, 12.9, 25.99], [0.14, 15.55, 25.91], [4.59, 14.31, 23.58], [1.83, 13.98, 23.69], [2.77, 11.61, 33.18], [0.06, 11.61, 32.83], [4.59, 10.31, 30.56], [3.68, 12.9, 30.69], [2.78, 11.61, 28.26], [0.06, 11.61, 28.26], [4.61, 10.29, 25.88], [3.61, 12.83, 25.77], [2.87, 11.59, 22.63], [0.09, 11.63, 23.56], [0.96, 1.24, 33.18], [3.68, 1.24, 32.83], [2.78, 15.5, 30.56], [1.87, 2.53, 30.69], [0.96, 1.24, 28.26], [3.68, 1.24, 28.26], [2.87, 15.5, 25.86], [1.93, 2.51, 25.97], [1.17, 1.21, 23.54], [3.88, 1.38, 23.31], [2.77, 3.83, 33.18], [0.06, 3.83, 32.83], [4.59, 2.53, 30.56], [3.68, 5.13, 30.69], [2.78, 3.83, 28.26], [0.06, 3.83, 28.26], [4.65, 2.57, 25.75], [3.58, 5.11, 26.0], [2.62, 3.82, 23.64], [5.39, 3.79, 22.34]], "relaxed_positions_A": [[5.36, 3.64, 7.14], [2.79, 11.42, 7.14], [4.01, 1.3, 7.43], [4.13, 9.08, 7.42], [1.31, 0.88, 7.99], [1.4, 8.66, 7.99], [1.27, 5.89, 8.03], [1.45, 13.66, 8.03], [4.05, 6.51, 8.42], [4.1, 14.29, 8.41], [2.71, 3.61, 8.55], [0.01, 11.39, 8.55], [0.07, 4.18, 10.13], [2.65, 11.96, 10.12], [4.25, 1.3, 10.19], [3.91, 9.08, 10.19], [1.59, 1.92, 10.56], [1.14, 9.69, 10.56], [1.5, 6.95, 10.59], [1.22, 14.73, 10.59], [4.27, 6.51, 11.21], [3.88, 14.29, 11.21], [2.89, 4.09, 11.74], [5.26, 11.86, 11.74], [2.77, 0.81, 12.91], [5.38, 8.59, 12.91], [0.18, 2.41, 12.99], [2.54, 10.19, 12.99], [2.54, 13.15, 13.4], [0.18, 5.37, 13.4], [5.38, 14.74, 13.48], [2.77, 6.97, 13.48], [5.25, 11.47, 14.68], [2.9, 3.69, 14.68], [3.87, 9.05, 15.16], [4.28, 1.27, 15.16], [1.21, 8.64, 15.8], [1.51, 0.86, 15.8], [1.15, 13.63, 15.82], [1.56, 5.85, 15.82], [3.92, 14.27, 16.23], [4.23, 6.49, 16.23], [2.65, 11.38, 16.28], [0.06, 3.6, 16.3], [0.04, 11.94, 17.9], [2.67, 4.16, 17.91], [4.19, 9.07, 17.99], [3.95, 1.28, 17.97], [1.53, 9.68, 18.4], [1.16, 1.9, 18.38], [1.5, 14.68, 18.38], [1.21, 6.9, 18.37], [4.27, 14.28, 19.0], [3.89, 6.51, 18.98], [2.87, 11.86, 19.48], [5.29, 4.08, 19.47], [2.7, 8.5, 20.79], [5.4, 0.73, 20.76], [5.4, 10.21, 20.73], [2.63, 2.39, 20.71], [2.43, 5.35, 20.94], [0.34, 13.11, 20.96], [5.39, 7.19, 21.13], [2.75, 14.93, 21.18], [4.6, 6.43, 33.29], [1.88, 6.43, 32.94], [0.98, 5.13, 30.67], [0.07, 7.72, 30.8], [4.6, 6.43, 28.37], [1.88, 6.43, 28.37], [0.93, 5.12, 25.98], [0.09, 7.72, 25.91], [4.5, 6.14, 23.74], [1.78, 6.49, 23.56], [0.98, 9.02, 33.29], [3.69, 9.02, 32.94], [2.79, 7.72, 30.67], [1.88, 10.32, 30.8], [0.98, 9.02, 28.37], [3.69, 9.02, 28.37], [2.8, 7.75, 25.98], [1.94, 10.38, 25.82], [1.1, 9.08, 23.53], [3.87, 8.98, 23.48], [4.6, 14.21, 33.29], [1.88, 14.21, 32.94], [0.98, 12.91, 30.67], [0.07, 15.5, 30.8], [4.6, 14.21, 28.37], [1.88, 14.21, 28.37], [0.91, 12.91, 26.09], [0.16, 15.55, 26.0], [4.62, 14.32, 23.62], [1.85, 13.97, 23.75], [2.79, 11.61, 33.29], [0.07, 11.61, 32.94], [4.6, 10.32, 30.67], [3.69, 12.91, 30.8], [2.79, 11.61, 28.37], [0.07, 11.61, 28.37], [4.63, 10.29, 25.98], [3.63, 12.83, 25.82], [2.87, 11.59, 22.57], [0.11, 11.63, 23.62], [0.98, 1.24, 33.29], [3.69, 1.24, 32.94], [2.79, 15.5, 30.67], [1.88, 2.54, 30.8], [0.98, 1.24, 28.37], [3.69, 1.24, 28.37], [2.88, 15.5, 25.95], [1.94, 2.51, 26.06], [1.15, 1.21, 23.59], [3.86, 1.38, 23.33], [2.79, 3.84, 33.29], [0.07, 3.83, 32.94], [4.6, 2.54, 30.67], [3.69, 5.13, 30.8], [2.79, 3.83, 28.37], [0.07, 3.83, 28.37], [4.66, 2.57, 25.81], [3.61, 5.11, 26.09], [2.61, 3.82, 23.68], [5.38, 3.76, 22.3]], "largest_force_eV_per_A": 0.03}, "notes_on_the_results": {"warnings": ["The joined cell has rearranged, moving an atom of Ag in MgAg by 1.3 Å, and another search could end elsewhere."]}, "run_times": ["structure search with the learned potential PET-MAD and D3 (124 atoms): 202 s on 16 vCPUs (AMD EPYC).", "r²SCAN+rVV10 relaxation of a slab in our DFT code, 7 runs (60 to 124 atoms): 72 to 1,287 s each on 16 vCPUs (AMD EPYC, Intel Xeon).", "r²SCAN+rVV10 single point of a slab in our DFT code, 7 runs (60 to 124 atoms): 45 to 270 s each on 16 vCPUs (AMD EPYC, Intel Xeon)."]}